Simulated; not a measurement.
{"formula": "Ti2TaNb3", "space_group": "P-1", "property": "electric field gradients and quadrupole couplings", "method": {"name": "r²SCAN", "program": "dft", "known_error": "In our tests on 74 crystals, 83 quadrupole couplings of various elements lay typically 10% from the measured ones, and within 25% four times in five, though small ones can be far off."}, "notes": ["The gradients are for atoms at rest. Vzz is the tensor's principal value of largest size. A coupling is the size of eQVzz/h, for the isotope's tabulated quadrupole moment Q (Stone, IAEA, INDC(NDS)-0833, 2021). A site's number counts its element's sites in the structure's order.", "Spin–orbit coupling is left out, which can move the gradients at and beside Ta. In our tests it moved some heavy elements' by next to nothing, and Bi's in Bi₂Se₃ by over half."], "caution": "Some of these results are doubtful; see the notes after them.", "structure": {"cell": {"a": 5.395, "b": 5.734, "c": 7.321, "alpha": 105, "beta": 96.73, "gamma": 99.98}, "sites": [["Ti", "2i", 0.0696, 0.3735, 0.3212], ["Ti", "2i", 0.2639, 0.6221, 0.011], ["Ta", "2i", 0.4059, 0.3786, 0.6552], ["Nb", "2i", 0.0893, 0.8756, 0.3419], ["Nb", "2i", 0.2401, 0.1214, 0.9896], ["Nb", "2i", 0.4275, 0.8793, 0.6759]], "relaxed_in": "r²SCAN", "starting_structure": "a calculated one from the Alexandria database"}, "values": {"sites": {"Ti1": {"Vzz_1e21_V_per_m2": 0.8, "asymmetry": 0.82, "isotope": "49Ti", "quadrupole_coupling_size_MHz": 4.8, "highest_NQR_line_MHz": 0.956}, "Ti2": {"Vzz_1e21_V_per_m2": 0.52, "asymmetry": 0.37, "isotope": "49Ti", "quadrupole_coupling_size_MHz": 3.1, "highest_NQR_line_MHz": 0.656}, "Ta": {"Vzz_1e21_V_per_m2": 3.13, "asymmetry": 0.59, "isotope": "181Ta", "quadrupole_coupling_size_MHz": 240, "highest_NQR_line_MHz": 49.5}, "Nb1": {"Vzz_1e21_V_per_m2": 2.2, "asymmetry": 0.47, "Vzz_axis": "at 17° to its shortest bond (to Nb)", "isotope": "93Nb", "quadrupole_coupling_size_MHz": 17.1, "highest_NQR_line_MHz": 2.79}, "Nb2": {"Vzz_1e21_V_per_m2": -2.49, "asymmetry": 0.85, "Vzz_axis": "at 78° to its shortest bond (to Nb)", "isotope": "93Nb", "quadrupole_coupling_size_MHz": 19.3, "highest_NQR_line_MHz": 3.02}, "Nb3": {"Vzz_1e21_V_per_m2": -3.27, "asymmetry": 0.53, "Vzz_axis": "at 75° to its shortest bond (to Nb)", "isotope": "93Nb", "quadrupole_coupling_size_MHz": 25.3, "highest_NQR_line_MHz": 4.12}}}, "ground_state": {"method": "r²SCAN", "program": "dft", "energy_above_hull_meV_per_atom": 39, "magnetic_order": "none"}, "notes_on_the_results": {"notes": ["By Löwdin's projections, Nb1's d orbitals hold 4.50 electrons, and dxy + dx²−y² − (dxz + dyz)/2 − dz² is −0.04, with z along the axis of Vzz; Nb2's d orbitals hold 4.52 electrons, and dxy + dx²−y² − (dxz + dyz)/2 − dz² is +0.04, with z along the axis of Vzz; Nb3's d orbitals hold 4.51 electrons, and dxy + dx²−y² − (dxz + dyz)/2 − dz² is +0.02, with z along the axis of Vzz. These counts move charge from anions to cations, so they compare only between sites with like neighbours, and to about 0.03 electron. A positive imbalance makes Vzz more positive, but uneven p orbitals, which aren't counted, often outweigh it.", "At Ti1, Ti2 and Ta, a coarser mesh of k-points may change the gradient by up to a quarter, or by 0.04 × 10²¹ V/m² where it is small.", "Where the asymmetry is near 1, Vzz's sign and axis say little."]}, "run_times": {"this_property": ["r²SCAN single point with electric field gradients, 2 runs (12 atoms): 37 s (462 k-points) and 47 s (960 k-points) on 16 vCPUs.", "r²SCAN single point (12 atoms, 462 k-points): 55 s on 16 vCPUs (AMD EPYC).", "Together these used 37 vCPU-minutes."]}}